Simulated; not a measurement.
{"formula": "CeMgSbN", "space_group": "P4/nmm", "property": "Bader charges", "method": {"name": "r²SCAN, with Bader's analysis of the density", "program": "our DFT code", "known_error": "In our tests on over 100 crystals, our DFT code's and VASP's mean charges of an element differed by 0.01 e in the median, and by about 0.3 e at most, in perchlorates, where our DFT code's match a calculation with all the electrons."}, "notes": ["A Bader charge is not an oxidation state: in a salt it's usually smaller, and in an alloy it also counts how the atoms share the space.", "Our own script averages the atoms' charges, and gives any maximum of the density on a bond between two like atoms of a non-metal or metalloid to those atoms.", "The values leave out spin–orbit coupling.", "The remaining notes are on the crystal's structure and ground state.", "The ground state's two gaps alone don't show whether spin–orbit coupling has inverted the bands.", "With spin–orbit coupling a gap in r²SCAN is usually too narrow, unless the bands are inverted, so it needn't be nearer the real one than the gap without."], "caution": "The crystal's structure or ground state is in some doubt; see the notes after the results.", "structure": {"origin_choice": 2, "cell": {"a": 4.228, "c": 9.62}, "sites": [["Ce", "2c", 0.25, 0.25, 0.3962], ["Mg", "2a", 0.75, 0.25, 0], ["Sb", "2c", 0.25, 0.25, 0.805], ["N", "2b", 0.75, 0.25, 0.5]], "relaxed_in": "r²SCAN", "starting_structure": "a calculated one, made by putting other elements into a structure from the Materials Project or the Crystallography Open Database and relaxing it with the learned potential PET-OMat"}, "values": {"mean_charges_e": {"Ce": 1.96, "Mg": 1.53, "Sb": -2.03, "N": -1.46}, "mean_basin_volumes_Å3": {"Ce": 19.1, "Mg": 6.8, "Sb": 46.1, "N": 13.9}}, "ground_state": {"method": "r²SCAN", "program": "our DFT code", "energy_above_hull_meV_per_atom": 46, "magnetic_order": "none"}, "notes_on_the_results": {"notes": ["The remaining notes are on the crystal's structure and ground state.", "In r²SCAN, a gap as narrow as this crystal's is often half the real one, or less."]}, "run_times": {"this_property": ["Our DFT code, r²SCAN single point with Bader charges (8 atoms, 256 k-points): 38 s on 4 vCPUs (Intel Xeon)."]}}